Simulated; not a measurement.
{"formula": "Fe2Ni3Rh3", "space_group": "Pmmm", "property": "plasma frequency and Fermi velocity", "method": {"name": "r²SCAN", "program": "The DFT code and BoltzTraP2 26.3.1", "known_error": "In our tests on 28 metals, its plasma frequencies missed the measured ones by 13% in the median and were mostly too high, most of all in the magnets Fe and FeSn, at 1.7 and 2.6 times the measured."}, "notes": ["BoltzTraP2 interpolated the bands from 2275 irreducible k-points. The sums over the Fermi surface are at 300 K, without spin–orbit coupling. The plasma frequency is Drude's, unscreened. All electrons are taken to have one mean free path λ, which isn't calculated. Correlations that make electrons heavier are left out.", "These are the figures of the magnetic order that is given, and can change much with that order.", "The remaining notes are on the crystal's structure and ground state.", "r²SCAN puts the magnetic metals Cr, Fe and Co too low in energy beside many of their compounds, so one that has been made can seem unstable, most of all where that element is among its competing phases.", "r²SCAN can give a metal moments that are too large, or that the real one lacks, and can choose the wrong order."], "caution": "The crystal's structure or ground state is in some doubt; see the notes after the results.", "structure": {"cell": {"a": 3.703, "b": 3.726, "c": 7.156}, "sites": [["Fe", "2q", 0, 0, 0.2448], ["Ni", "1e", 0, 0.5, 0], ["Ni", "2t", 0.5, 0.5, 0.2439], ["Rh", "1b", 0.5, 0, 0], ["Rh", "1d", 0.5, 0, 0.5], ["Rh", "1g", 0, 0.5, 0.5]], "relaxed_in": "r²SCAN", "starting_structure": "a calculated one from the Alexandria database"}, "values": {"plasma_frequency_eV": 5.14, "rms_fermi_velocity_1e5_m_per_s": 4.4, "resistivity_times_mean_free_path_1e-16_ohm_m2": 9.54, "lowest_plasma_frequency_eV": 4.77, "highest_plasma_frequency_eV": 5.45, "resistivity_times_mean_free_path_along_best_axis_1e-16_ohm_m2": 8.3, "resistivity_times_mean_free_path_along_worst_axis_1e-16_ohm_m2": 11.8, "spin_polarisation_of_current_percent": 32}, "ground_state": {"method": "r²SCAN", "program": "dft", "energy_above_hull_meV_per_atom": 20, "magnetic_order": "ferromagnetic"}, "notes_on_the_results": {"notes": ["The plasma frequency is 5.45 eV along b, 5.18 along a and 4.77 along c, with a root mean square of 5.14.", "The resistivity times λ is 8.30 × 10⁻¹⁶ Ω m² along b, 9.14 along a and 11.8 along c, with a harmonic mean of 9.54.", "The mean plasma frequency is 4.17 eV for the majority spin and 3.00 eV for the minority spin, which add in squares. In these sums the two spins have 0.22 and 0.43 states per eV and atom, with root-mean-square velocities of 6.14 and 3.17 × 10⁵ m/s. With one relaxation time, the current's spin polarisation is 32%, in favour of the majority spin.", "The remaining notes are on the crystal's structure and ground state.", "The ground state leaves out spin–orbit coupling, which is strong on Rh, and can change or remove the moments, and with them the order and any gap."]}, "run_times": {"this_property": ["r²SCAN single point with band energies, 12 runs (8 atoms, 900 k-points, spin-polarised): from 19 s (bands at 427 k-points) to 32 s (bands at 455 k-points) on 16 vCPUs (AMD EPYC), summing to 5.2 min.", "BoltzTraP2, band interpolation and Boltzmann transport, 4 runs (8 atoms): from 15 s (18 bands, 150 irreducible k-points) to 47 s (18 bands, 2,275 irreducible k-points) on 4 vCPUs (AMD EPYC), summing to 1.8 min.", "Together these used 91 vCPU-minutes."]}}